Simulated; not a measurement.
{"formula": "Rb3Ce2CrS6", "space_group": "C2/m", "property": "effective masses", "method": {"name": "r²SCAN+rVV10 without spin–orbit coupling or phonons, as the bare bands' conductivity masses, averaged over each edge's carriers at 300 K", "program": "The DFT code and BoltzTraP2 26.3.1"}, "notes": ["A carrier's mass is the harmonic mean over directions.", "The distance to the next band is the least at one k-point, among the states within 0.1 eV of the edge.", "A density-of-states mass is that of one band with both spins which would hold as many carriers.", "The moments are held in their order, which a real crystal may have lost at 300 K. Another order, even of nearly the same energy, can halve or double a heavy mass.", "Values are capped at 50 mₑ. A heavier mass is only rough, and the interpolation's noise can make it far too light.", "Coordinates of k are in the reciprocal axes of the conventional cell.", "The remaining notes are on the crystal's structure and ground state.", "r²SCAN leaves the 4f electron of trivalent Ce at the Fermi level, which can make an insulator a metal. A partly filled 4f shell has several states in r²SCAN, and a calculation can end in one that is up to 0.1 eV per atom above the lowest.", "Beside the open 4f shell of trivalent Ce, Eu or Yb, the gap in r²SCAN+rVV10 usually opens at the 4f levels, and was 4 to 8 times too narrow in our tests on five oxides.", "r²SCAN+rVV10 can choose the wrong magnetic order, or give one to a crystal that really has none."], "caution": "Some of these results are doubtful; see the notes after them.", "structure": {"cell": {"a": 7.008, "b": 12.134, "c": 7.937, "beta": 107.2}, "sites": [["Rb", "2a", 0, 0, 0], ["Rb", "4g", 0, 0.3275, 0], ["Ce", "4h", 0, 0.1662, 0.5], ["Cr", "2d", 0, 0.5, 0.5], ["S", "4i", 0.2654, 0, 0.6912], ["S", "8j", 0.2122, 0.3507, 0.6886]], "relaxed_in": "r²SCAN+rVV10", "starting_structure": "a calculated one from the Alexandria database"}, "values": {"electron_mass_mₑ": 4.8, "electron_masses_by_direction_mₑ": {"at 2° from [10−1]": 2.2, "along b": 11, "at 5° from [101]": 14}, "electron_density_of_states_mass_mₑ": 5.0, "effective_density_of_conduction_states_at_300_K_per_cm3": 2.8e+20, "conduction_bottom_at": "near k = (0.53, 0, −0.49)", "distance_to_the_next_conduction_band_of_its_spin_eV": 0.0, "distance_to_the_conduction_bottom_of_the_other_spin_eV": 0.52, "hole_mass_mₑ": 48, "hole_masses_by_direction_mₑ": {"along b": 32, "along a": 33, "normal to the ab plane": "over 50"}, "hole_density_of_states_mass_mₑ": 14, "effective_density_of_valence_states_at_300_K_per_cm3": 1.2e+21, "valence_top_at": "zone-boundary point k = (0, 0, 0.5)", "distance_to_the_next_valence_band_of_its_spin_eV": 0.0, "distance_to_the_valence_top_of_the_other_spin_eV": 2.02}, "ground_state": {"method": "r²SCAN+rVV10", "program": "dft", "energy_above_hull_meV_per_atom": 76, "magnetic_order": "ferromagnetic", "kind_of_order_is_decided_in_this_method": false}, "notes_on_the_results": {"notes": ["Holes, whose edge lies at the zone-boundary point k = (0, 0, 0.5): 31.9 mₑ along b, 32.9 along a and 2500 normal to the ab plane, with a harmonic mean of 48.3. Their density-of-states mass, that of one band with both spins which would hold as many carriers as all their valleys do, is 13.5 mₑ. At the edge's own wavevector, the next band of its spin lies 0.12 eV lower. Among the states within 0.1 eV of the edge, that vertical distance falls to zero. The other spin's edge lies about 2.02 eV lower.", "HSE06 puts the valence top near k = (0.67, 0, −0.33), so the holes' masses may differ from these.", "The gap of these bands, 0.15 eV, is well under HSE06's, 2.33, but HSE06 can overstate the gaps of such compounds, so either may be the nearer.", "The real crystal may be a metal, without these band edges.", "The conduction band may be cerium's 4f, which r²SCAN misplaces.", "The remaining notes are on the crystal's structure and ground state.", "The magnetic order is undecided, since the lowest states are too close to rank with confidence."], "on_the_method": {"known_error": "We have no test on magnets or on bands as narrow as its electrons' and holes', whose masses depend strongly on the functional, and whose real carriers often hop as small polarons."}}, "run_times": {"this_property": ["r²SCAN+rVV10 single point with band energies, 6 runs (12 atoms, 162 k-points, spin-polarised): from 82 s (bands at 2 k-points) to 3.0 min (bands at 291 k-points) on 16 vCPUs (Intel Xeon), summing to 12 min.", "BoltzTraP2, band interpolation and Boltzmann transport (12 atoms, 4 bands, 424 irreducible k-points): 6 s on 4 vCPUs (AMD EPYC).", "Together these used 3.3 vCPU-hours."]}}